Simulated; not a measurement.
{"formula": "Ca3Al2P4", "space_group": "C2/c", "property": "large polarons", "method": {"name": "r²SCAN, by Fröhlich's model and Feynman's solution of it, from the band masses, the Born charges and the vibrations at Γ", "program": "dft", "known_error": "In our tests on six simple semiconductors and halides, the electrons' coupling lay within 20% of the value that follows from measurements in five (listed by Devreese, arXiv:cond-mat/0004497) and was half of it in CuCl (whose measured phonon we took from memory), and holes, edges of d or f bands and compounds of Pb, Bi or Po weren't tested."}, "notes": ["Masses are in electron masses, at the polar phonons' energy from each band edge, and α is the Fröhlich coupling. The model leaves out short-range forces, which can trap a carrier whatever its α.", "The remaining notes are on the crystal's structure and ground state.", "The gap in r²SCAN is typically 20 to 30% too narrow, by our tests."], "values": {"electron_frohlich_coupling": 1.35, "electron_polaron_binding_meV": 50, "electron_polaron_mass_m_e": 1.2, "hole_frohlich_coupling": 0.897, "hole_polaron_binding_meV": 33, "hole_polaron_mass_m_e": 0.48, "mean_longitudinal_polar_phonon_meV": 35}, "structure": {"cell": {"a": 12.635, "b": 9.821, "c": 6.46, "beta": 90.41}, "sites": [["Ca", "4e", 0, 0.0986, 0.25], ["Ca", "8f", 0.1206, 0.3709, 0.972], ["Al", "8f", 0.2036, 0.124, 0.5891], ["P", "8f", 0.1137, 0.3282, 0.4763], ["P", "8f", 0.1558, 0.0859, 0.936]], "relaxed_in": "r²SCAN", "starting_structure": "a calculated one from the Materials Project"}, "ground_state": {"method": "r²SCAN", "program": "dft", "energy_above_hull_meV_per_atom": 0, "magnetic_order": "none"}, "notes_on_the_results": {"notes": ["ε∞ is 7.69 and ε₀ is 16.6, and 1/ε∞ − 1/ε₀, as a mean over directions, is 0.0688. The longitudinal polar modes that screen most lie between 14 and 56 meV. One mean stands for them only roughly.", "Electrons, at Γ: the conductivity mass is 0.91, and α uses ⟨√m⟩² = 0.99. Summed over the polar modes, α is 1.35, and with a mean phonon of 36 meV the length √(ħ/2mω) is 10.3 Å. The polaron is bound by 49.6 meV, and its mass is 1.2. With the band's anisotropy, the coupling is taken to add to the polaron's mass as α = 1.60 would in a round band. By direction and band, the masses run from about 0.52 to 2.1 or more, so one mass stands for them only roughly.", "Holes, at Γ: the conductivity mass is 0.39, and α uses ⟨√m⟩² = 0.45. Summed over the polar modes, α is 0.90, and with a mean phonon of 36 meV the length √(ħ/2mω) is 15.2 Å. The polaron is bound by 33.1 meV, and its mass is 0.48. With the band's anisotropy, the coupling is taken to add to the polaron's mass as α = 1.16 would in a round band. By direction and band, the masses run from about 0.19 to 0.93 or more, so one mass stands for them only roughly."]}, "run_times": {"this_property": ["r²SCAN DFPT Γ-point phonons, permittivity and Born charges with their ground state (18 atoms, 48 k-points, 96-point k-mesh for the field's response in a reduced basis): 6.2 min on 16 vCPUs (AMD EPYC).", "r²SCAN single point with band energies (18 atoms, 24 k-points, bands at 105 k-points): 14 s on 16 vCPUs (AMD EPYC).", "Together these used 1.7 vCPU-hours."]}}